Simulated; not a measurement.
{"formula": "PdN2", "space_group": "Pa-3", "property": "optical response and colour of a metal", "method": {"name": "r²SCAN", "program": "dft", "known_error": "In our tests on 21 metals, its reflectance near 633 nm missed the measured one by 4 percentage points in the median, but by 19 to 28 in copper, TiN and AuAl₂, and in an earlier test by 38 in VN."}, "notes": ["The spectrum is that of independent particles, without local fields or spin–orbit coupling. The free electrons' damping isn't calculated, but taken as 0.1 eV. The transitions between bands are smeared by 0.1 eV, and their lifetimes, which would smooth peaks and dips, are left out.", "A reflectance is a flat surface's at normal incidence, and the colour is that of its mirror reflection in daylight. They and ε are means over polarisations. The film is free-standing and has that mean ε, and the sunlight is AM1.5G. The sphere is far smaller than the wavelength, and a value for a range is a mean over photon energy. The dip is the lowest clear local minimum from 390 to 750 nm, and its place is only rough.", "The lowest plasmon is taken as the first energy at which ε₁ rises through zero with an ε₂ under 2, or under 5 if that zero is sharp. The strongest peak of energy loss can lie far higher."], "caution": "The crystal's structure or ground state is in some doubt; see the notes after the results.", "structure": {"cell": {"a": 5.03}, "sites": [["Pd", "4a", 0, 0, 0], ["N", "8c", 0.4304, 0.4304, 0.4304]], "relaxed_in": "r²SCAN", "starting_structure": "a calculated one from the Materials Cloud three-dimensional crystals database, as copied in the data set Massive Atomic Diversity"}, "values": {"unscreened_plasma_energy_of_free_electrons_eV": 1.63, "lowest_plasmon_eV": 6.59, "interband_onset_eV": null, "reflectance_percent": {"450 nm": 51, "550 nm": 49, "633 nm": 63, "650 nm": 66}, "permittivity_at_633_nm": {"ε1": -8.0, "ε2": 10}, "dip_in_reflectance": {"wavelength_nm": 520, "reflectance_percent": 47}, "interband_ε2": {"0.5 eV": 158, "0.75 eV": 102, "1 eV": 64, "1.25 eV": 34, "1.5 eV": 16, "2 eV": 10, "3 eV": 18, "5 eV": 2.3}, "plasmonic_quality_−ε1/ε2_at_633_nm": 0.78, "colour_CIELAB": {"L*": 77, "a*": 10, "b*": 1, "C*": 10}, "sunlight_absorbed_by_an_opaque_piece_percent": 31, "daylight_through_a_10_nm_film_percent": 37, "absorption_of_a_small_sphere_in_water_um2_per_um3": {"400 to 700 nm": 19, "700 to 1350 nm": 3.5}, "mean_interband_ε2_from_800_to_2500_nm": 70}, "ground_state": {"method": "r²SCAN", "program": "dft", "energy_above_hull_meV_per_atom": 433, "magnetic_order": "none"}, "notes_on_the_results": {"notes": ["With the transitions between bands, the lowest plasmon lies at 6.59 eV, where the mean ε₁ rises through zero and ε₂, with the free electrons' part, is 0.51.", "Up to 8 eV, the mean ε₂ of the transitions between bands has a local peak of 18 at 2.9 eV. It is already over 1 at 0.3 eV, the lowest energy that is looked at, so no onset is given. A clear window, in which it stays under 1 just above the plasmon, is looked for only where the plasmon lies under 5 eV.", "Between 0.5 and 5 eV, a small sphere of it in water absorbs with its most prominent peak at 4.83 eV, where its cross-section for each volume is 196 μm² per μm³ and ε is −2.9 + 2.5i. The sphere's plasmon needs ε₁ near −3.5 and a small ε₂.", "The remaining notes are on the crystal's structure and ground state.", "Another structure of this formula, one from the Materials Project in space group Immm, lies 69 meV per atom below the crystal.", "The ground state's bands, in r²SCAN, touch or overlap only slightly, and that functional can close a real gap."]}, "run_times": {"this_property": ["r²SCAN single point with independent-particle optics (12 atoms, 250 k-points, 63 empty bands): 15 min on 4 vCPUs (AMD EPYC)."]}}